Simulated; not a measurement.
{"formula": "Ti2WB6", "space_group": "P6/mmm", "property": "plasma frequency and Fermi velocity", "method": {"name": "r²SCAN", "program": "The DFT code and BoltzTraP2 26.3.1", "known_error": "In our tests on 28 metals, its plasma frequencies missed the measured ones by 13% in the median and were mostly too high, most of all in the magnets Fe and FeSn, at 1.7 and 2.6 times the measured."}, "notes": ["BoltzTraP2 interpolated the bands from 231 irreducible k-points. The sums over the Fermi surface are at 300 K, without spin–orbit coupling. The plasma frequency is Drude's, unscreened. All electrons are taken to have one mean free path λ, which isn't calculated. Correlations that make electrons heavier are left out."], "values": {"plasma_frequency_eV": 6.15, "rms_fermi_velocity_1e5_m_per_s": 6.82, "resistivity_times_mean_free_path_1e-16_ohm_m2": 9.26, "lowest_plasma_frequency_eV": 6.1, "highest_plasma_frequency_eV": 6.17, "resistivity_times_mean_free_path_along_best_axis_1e-16_ohm_m2": 9.11, "resistivity_times_mean_free_path_along_worst_axis_1e-16_ohm_m2": 9.57}, "structure": {"cell": {"a": 5.267, "c": 3.19}, "sites": [["Ti", "2c", "1/3", "2/3", 0], ["W", "1a", 0, 0, 0], ["B", "6k", 0.335, 0, 0.5]], "relaxed_in": "r²SCAN", "starting_structure": "a calculated one from the Alexandria database"}, "ground_state": {"method": "r²SCAN", "program": "dft", "energy_above_hull_meV_per_atom": 48, "magnetic_order": "none"}, "notes_on_the_results": {"notes": ["The plasma frequency is 6.17 eV in the ab plane and 6.10 along c, with a root mean square of 6.15. On their own k-mesh, these sums have 0.26 states per eV and atom at the Fermi level.", "The resistivity times λ is 9.11 × 10⁻¹⁶ Ω m² in the ab plane and 9.57 along c, with a harmonic mean of 9.26."]}, "run_times": {"this_property": ["r²SCAN single point with band energies, 2 runs (9 atoms, 768 k-points): 9 s (bands at 96 k-points) and 11 s (bands at 231 k-points) on 4 vCPUs (AMD EPYC).", "r²SCAN single point with band energies (9 atoms, 768 k-points, bands at 320 k-points): 8 s on 16 vCPUs (AMD EPYC).", "BoltzTraP2, band interpolation and Boltzmann transport, 2 runs (9 atoms): 9 s (3 bands, 96 irreducible k-points) and 9 s (4 bands, 231 irreducible k-points) on 4 vCPUs (Intel Xeon).", "Together these used 4.7 vCPU-minutes."]}}